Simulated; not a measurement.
{"formula": "La4AsTe2S", "space_group": "P2/m", "property": "plasma frequency and Fermi velocity", "method": {"name": "r²SCAN+rVV10", "program": "The DFT code and BoltzTraP2 26.3.1", "known_error": "In our tests on 28 metals, its plasma frequencies missed the measured ones by 13% in the median and were mostly too high, most of all in the magnets Fe and FeSn, at 1.7 and 2.6 times the measured."}, "notes": ["BoltzTraP2 interpolated the bands from 666 irreducible k-points. The sums over the Fermi surface are at 300 K, without spin–orbit coupling. The plasma frequency is Drude's, unscreened. All electrons are taken to have one mean free path λ, which isn't calculated. Correlations that make electrons heavier are left out."], "structure": {"cell": {"a": 7.556, "b": 4.362, "c": 7.802, "beta": 108.8}, "sites": [["La", "2m", 0.2647, 0, 0.7842], ["La", "2n", 0.243, 0.5, 0.2193], ["As", "1a", 0, 0, 0], ["Te", "1f", 0, 0.5, 0.5], ["Te", "1g", 0.5, 0, 0.5], ["S", "1e", 0.5, 0.5, 0]], "relaxed_in": "r²SCAN+rVV10", "starting_structure": "a calculated one from the Alexandria database"}, "values": {"plasma_frequency_eV": 2.87, "rms_fermi_velocity_1e5_m_per_s": 4.71, "resistivity_times_mean_free_path_1e-16_ohm_m2": 29.9, "lowest_plasma_frequency_eV": 2.27, "highest_plasma_frequency_eV": 3.21, "resistivity_times_mean_free_path_along_best_axis_1e-16_ohm_m2": 24.6, "resistivity_times_mean_free_path_along_worst_axis_1e-16_ohm_m2": 43.7}, "ground_state": {"method": "r²SCAN+rVV10", "program": "dft", "energy_above_hull_meV_per_atom": 7, "magnetic_order": "none"}, "notes_on_the_results": {"notes": ["The plasma frequency is 3.21 eV at 4° from a, 3.04 along b and 2.27 at 4° from the normal to the ab plane, with a root mean square of 2.87. On their own k-mesh, these sums have 0.43 states per eV and atom at the Fermi level.", "The resistivity times λ is 24.6 × 10⁻¹⁶ Ω m² at 6° from a, 27.1 along b and 43.7 at 6° from the normal to the ab plane, with a harmonic mean of 29.9."]}, "run_times": {"this_property": ["r²SCAN+rVV10 single point with band energies, 5 runs (8 atoms, 200 k-points): from 14 s (bands at 100 k-points) to 24 s (bands at 320 k-points) on 16 vCPUs (AMD EPYC), summing to 93 s.", "BoltzTraP2, band interpolation and Boltzmann transport, 3 runs (8 atoms, 4 bands): from 3 s (100 irreducible k-points) to 3 s (666 irreducible k-points) on 4 vCPUs (AMD EPYC), summing to 9 s.", "Together these used 25 vCPU-minutes."]}}